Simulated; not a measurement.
{"formula": "Ca2LuRuO6", "space_group": "P2_1/c", "property": "surface energy and band edges", "of": {"face": "(1 0 -1)", "termination": "O, with O at 0.17 Å, O at 0.60 Å and Ca at 1.09 Å beneath it as cut"}, "method": {"name": "r²SCAN on a slab, with HSE06 for the band edges that are marked so", "program": "dft", "known_error": "Magnets with a gap are untested, and on ten faces of other crystals ionisation energies were on average 0.8 eV too low in r²SCAN and 0.4 eV off in HSE06, and up to 1.7 and 1.1 too low."}, "notes": ["The slab was started in the crystal's magnetic order, and no other was tried at the face.", "The band edges are the crystal's own, and leave out the face's states in the gap.", "The moments are sizes, for each element's outermost atoms, however deep those lie. Each is within a sphere whose radius is about 0.4 of its atom's shortest bond, so a change in that bond at the face changes the value by that alone.", "The cut breaks 13.3 Ca–O (2.33 to 2.62 Å), 4.4 Lu–O (2.19 Å) and 4.4 Ru–O (1.95 Å) bonds per nm², for the two new faces together.", "The slab's atoms weren't shaken in DFT, so any distortion that orders the orbitals at the face may have been missed. In our tests with a U on six faces whose ions have a choice of orbitals, shaking lowered two surface energies, by 12 and 23%.", "The slab is bare and stoichiometric. A learned potential (PET-OMat) chose its cut and starting positions, from which r²SCAN relaxed it, with its middle held. A reconstruction may have been missed.", "The remaining notes are on the crystal's structure and ground state.", "r²SCAN can choose the wrong magnetic order, or give one to a crystal that really has none."], "caution": "The crystal's structure or ground state is in some doubt; see the notes after the results.", "values": {"surface_energy_J_per_m2": 1.43, "ionisation_energy_eV": 5.35, "electron_affinity_eV": 4.19, "ionisation_energy_hse06_eV": 6.3, "electron_affinity_hse06_eV": 3.85, "gap_at_face_eV": 1.06, "filled_surface_states_above_valence_top_eV": 0.1, "tensile_surface_stress_averaged_over_directions_N_per_m": 1.9, "outer_atoms_move_out_from_slab_middle_A": {"O": -0.27}, "moment_within_spheres_of_topmost_atoms_μB": {"Ru": 1.38}, "their_moment_within_spheres_in_the_crystal_μB": {"Ru": 1.59}}, "structure": {"cell": {"a": 5.507, "b": 5.71, "c": 9.599, "beta": 124.59}, "sites": [["Ca", "4e", 0.2649, 0.056, 0.7494], ["Lu", "2a", 0, 0, 0], ["Ru", "2d", 0.5, 0, 0.5], ["O", "4e", 0.1609, 0.0386, 0.2651], ["O", "4e", 0.2659, 0.6888, 0.0523], ["O", "4e", 0.3746, 0.2156, 0.0578]], "relaxed_in": "r²SCAN", "starting_structure": "a calculated one from the Open Quantum Materials Database", "slab": {"atoms": 60, "thickness_A": 16.5, "surface_cell": {"a": 5.71, "b": 7.9, "gamma": 90.0}}}, "ground_state": {"method": "r²SCAN", "program": "dft", "energy_above_hull_meV_per_atom": 0, "magnetic_order": "antiferromagnetic"}, "notes_on_the_results": {"notes": ["The remaining notes are on the crystal's structure and ground state.", "Learned potentials relaxed some other structures of this formula and put them higher, and DFT didn't calculate them, so one may still be lower.", "Without a U, the gap in r²SCAN of a compound with moments on an open d shell can be several times too narrow.", "The ground state leaves out spin–orbit coupling, which is strong on Ru, and can change or remove the moments, and with them the order and any gap."]}, "run_times": {"this_property": ["The learned potential PET-OMat, first guess at the structure, which DFT may not use (20 atoms): 13 s on 4 vCPUs (AMD EPYC).", "The learned potential PET-OMat, screening and relaxations of candidate slabs, 3 runs (at most 96 atoms): from 97 s (1 face) to 6.1 min (14 faces) on 16 vCPUs, summing to 9.6 min.", "r²SCAN single point, 14 runs (spin-polarised): from 10 s (20 atoms, 60 k-points) to 2.7 min (60 atoms, 30 k-points, cell with vacuum) on 16 vCPUs (AMD EPYC), summing to 12 min.", "r²SCAN relaxation in a fixed cell, 6 runs (spin-polarised, cell with vacuum): from 58 s (40 atoms, 9 k-points, 7 steps) to 2.3 min (60 atoms, 9 k-points, 7 steps) on 16 vCPUs, summing to 8.8 min.", "r²SCAN single point with band energies, 4 runs (spin-polarised): from 10 s (20 atoms, 36 k-points, bands at 1 k-point) to 4.6 min (60 atoms, 30 k-points, bands at 38 k-points, cell with vacuum) on 16 vCPUs (AMD EPYC), summing to 12 min.", "HSE06 single point with band energies (20 atoms, 36 k-points, bands at 6 k-points, spin-polarised): 65 s on 16 vCPUs (AMD EPYC).", "HSE06 single point, 3 runs (40 atoms, spin-polarised, cell with vacuum): from 2.0 min (6 k-points) to 2.7 min (9 k-points) on 16 vCPUs (AMD EPYC), summing to 7.0 min.", "Together these used 13 vCPU-hours.", "These runs were for 3 cuts of its faces together."]}}